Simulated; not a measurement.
{"formula": "CaMgB14", "space_group": "Imma", "property": "doping limits", "method": {"name": "r²SCAN supercells of the charged native defects, at one k-point, corrected for their size, and set against HSE06's band edges", "program": "VASP 6.6.1, with our DFT code for the band edges and the permittivity, and pydefect 0.10.1 for the correction", "known_error": "Where two crystals' limits differed by 0.75 eV or more, the one with the lower value had reached the higher measured carrier density in 26 of 26 p-type pairs, mostly against three oxides, and 36 of 47 n-type ones, and in wide gaps the limits can be too hopeful by 0.7 eV or more."}, "notes": ["A limit is the Fermi level at which the first of these native defects costs nothing, and says nothing of whether a dopant dissolves or is shallow.", "The remaining notes are on the crystal's structure and ground state.", "The gap in r²SCAN is typically 20 to 30% too narrow, by our tests."], "structure": {"cell": {"a": 5.929, "b": 10.632, "c": 8.256}, "sites": [["Ca", "4e", 0, 0.25, 0.6395], ["Mg", "4c", 0.25, 0.25, 0.25], ["B", "8h", 0, 0.0829, 0.1716], ["B", "8h", 0, 0.1374, 0.3763], ["B", "8h", 0, 0.1654, 0.973], ["B", "16j", 0.158, 0.0599, 0.8392], ["B", "16j", 0.2482, 0.0772, 0.0455]], "relaxed_in": "r²SCAN", "starting_structure": "a calculated one from the Alexandria database"}, "values": {"host_band_gap_eV": 1.77, "p_type_limit_above_valence_band_eV": -0.19, "n_type_limit_below_conduction_band_eV": 0.36, "growth_for_these_limits": "the only one that competing phases leave"}, "ground_state": {"method": "r²SCAN", "program": "our DFT code", "energy_above_hull_meV_per_atom": 22, "magnetic_order": "none"}, "notes_on_the_results": {"notes": ["The limits are from vacancies of Ca, Mg and B; interstitial Ca, Mg and B; the antisites Ca on B, Mg on B, B on Ca and B on Mg. Of the sites of B, only three were calculated. Net charges are in brackets, with any spin. The elements' usual charges are no guide here, so each is taken with its electrons paired at growing charges of both signs, up to one that is too great for it, and beyond 4 only as far as its ions' full charges lead. One that involves only Ca or Mg keeps its usual charge, though. Unpaired electrons are tried where one of those states has a level for them. A listed state needn't be the defect's stable one anywhere in the gap, and at a high charge may include carriers that the host traps beside it. A defect that rebuilds its bonds in a way that wasn't calculated may cost less, which would make a limit too hopeful. The supercell has 128 atoms, and its images lie 10.2 Å apart. There, at one mean-value k-point, away from Γ, VASP relaxed 131 defect structures with PBEsol, and then, with r²SCAN, each defect's best at each charge that it held. A relaxation stops, often at its first step in the second functional, once it is predicted to gain under 4 meV more in the first or 8 meV in the second, and that gain is counted. One that runs out of steps may have up to 50 meV left. The size correction (after Kumagai and Oba) uses a static permittivity of 11.5 to 12.6 by axis.", "Aligned by the mean electrostatic potential, HSE06's valence-band top lies 0.38 eV below r²SCAN's, and its conduction-band bottom 0.10 eV above r²SCAN's, whose gap is 1.29 eV with the supercell's settings. The chemical potentials are bounded by the crystal's competing phases, calculated in our DFT code with r²SCAN at 0 K. Any lower form of its own formula is ignored. These energies put the crystal 22 meV per atom above its competing phases of other formulas, which is within the functional's error, so it is taken as level with them, which narrows the chemical potentials' range or fixes them.", "p-type limit: −0.19 eV, counted from the valence-band top into the gap, and so inside the band. Only with the Fermi level there would interstitial B (3+) cost nothing. By HSE06's edges that is too near the edge to tell whether p-type doping is hindered. This is with chemical potentials, counted from the elements at 0 K, of −3.26 eV for Ca, −1.19 eV for Mg and −0.01 eV for B, in equilibrium with solid CaB₆ from the Materials Project, solid Mg₂B₂₅ (structure by analogy) and solid MgB₇ from the Materials Project. The limit depends on how stable solid Mg₂B₂₅ really is, for which only a predicted structure was used.", "In that growth, with the Fermi level at the valence-band top, the formation energies, in the order in which the donors would pin it, are 0.58 eV for interstitial B (3+), 0.46 eV for B on Mg (+), 0.98 eV for interstitial B (2+, spin 1/2), 1.89 eV for the B vacancy (3+), 2.20 eV for the B vacancy (2+, spin 1/2), 2.40 eV for interstitial Mg (2+), 5.17 eV for Mg on B (4+, spin 1/2), 4.37 eV for Mg on B (3+, spin 1), 1.77 eV for B on Ca (+), 2.18 eV for interstitial B (+), 4.71 eV for Mg on B (2+, spin 3/2), 9.91 eV for Ca on B (4+, spin 1/2), 2.87 eV for the B vacancy (+, spin 1), 9.19 eV for Ca on B (3+), 7.83 eV for interstitial Ca (2+), 9.41 eV for Ca on B (2+, spin 1/2), 5.48 eV for Mg on B (+, spin 1), 9.53 eV for interstitial Ca (+, spin 1/2) and 10.00 eV for Ca on B (+). Where a defect costs more at a greater charge, by these energies it never takes that charge with the Fermi level in the gap. Interstitial B (3+) has 6 B at 1.70 to 1.80 Å.", "n-type limit: 0.36 eV, counted from the conduction-band bottom into the gap. With the Fermi level there, the Ca vacancy (2−) costs nothing. This is in the same growth. The limit depends on how stable solid Mg₂B₂₅ really is, for which only a predicted structure was used.", "In that growth, with the Fermi level at the conduction-band bottom, the formation energies, in the order in which the acceptors would pin it, are −0.73 eV for the Ca vacancy (2−), 0.20 eV for the Mg vacancy (2−), 0.59 eV for the Ca vacancy (−, spin 1/2), 1.43 eV for the Mg vacancy (−, spin 1/2), 4.98 eV for the B vacancy (3−), 3.47 eV for the B vacancy (2−, spin 1/2), 2.29 eV for B on Ca (−), 2.87 eV for B on Mg (−), 3.50 eV for the B vacancy (−, spin 1), 13.29 eV for Ca on B (3−), 12.21 eV for Ca on B (2−, spin 1/2), 6.32 eV for Mg on B (−), 6.66 eV for interstitial B (−) and 11.47 eV for Ca on B (−). Where a defect costs more at a greater charge, by these energies it never takes that charge with the Fermi level in the gap. Around the Ca vacancy (2−), its 16 nearest B (at first 2.48 to 2.90 Å away) move by under 0.05 Å on average.", "B on Ca (3+), B on Ca (2+), B on Mg (3+) and B on Mg (2+) are left out, since each doesn't hold that charge here, and takes electrons from the valence band or from distant atoms. Interstitial B (3−), interstitial B (2−), Mg on B (3−), Mg on B (2−), B on Ca (3−), B on Ca (2−), B on Mg (3−) and B on Mg (2−) are left out, since each doesn't hold that charge here, and gives electrons to the conduction band or to distant atoms. Whether a defect holds a charge was tested only in PBEsol or r²SCAN, so a state that is left out might be held with the Fermi level between r²SCAN's band edge and HSE06's. The p-type limit lies beyond r²SCAN's own band edge, so such a state could pin the Fermi level sooner. A hole or an electron in a wide orbital that is made of a band's own states is taken to move with that band's edge from r²SCAN to HSE06. The formation energies above include that change, which is 0.10 eV for interstitial Ca (+, spin 1/2), 0.38 eV for Ca on B (4+, spin 1/2), 0.38 eV for Mg on B (4+, spin 1/2), 0.38 eV for the Ca vacancy (−, spin 1/2), 0.38 eV for the Mg vacancy (−, spin 1/2), 0.20 eV for interstitial B (−), 0.20 eV for Ca on B (3−) and 0.10 eV for Ca on B (2−, spin 1/2)."]}, "run_times": {"this_property": ["Our DFT code, r²SCAN single point (32 atoms, 45 k-points): 6 s on 4 vCPUs (AMD EPYC).", "Our DFT code, HSE06 single point with band energies (32 atoms, 75 k-points, bands at 5 k-points): 2.4 min on 16 vCPUs (AMD EPYC).", "Our DFT code, r²SCAN single point with band energies (32 atoms, 75 k-points, bands at 4 k-points): 9 s on 4 vCPUs (AMD EPYC).", "Our DFT code, r²SCAN DFPT Γ-point phonons, permittivity and Born charges with their ground state (32 atoms, 72 k-points, further k-points of its own for the field's response): 73 s on 16 vCPUs (AMD EPYC).", "pydefect, finite-size charge corrections, 170 runs: 2 to 4 s each on 4 vCPUs, summing to 8.2 min.", "Its runs, timed or not, include those on the perfect crystal, and any on an element, but not those behind its hull of competing phases."]}}